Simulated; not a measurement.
{"formula": "C6H16N2O7P2Zn", "space_group": "P-1", "property": "band gap under pressure", "method": {"name": "r²SCAN+rVV10, from cells of slightly less and more volume with the shape and atoms relaxed, at 0 K", "program": "dft", "known_error": "In our tests of r²SCAN on nine mostly stiff crystals without moments, the gap's dE/d ln V was on average 1.0 eV from the measured one and its dE/dP 7 meV per GPa, though a soft crystal's error per GPa can be many times that."}, "notes": ["The remaining notes are on the crystal's structure and ground state.", "The gap in r²SCAN+rVV10 is typically 20 to 30% too narrow, by our tests."], "values": {"gap_slope_with_pressure_meV_per_GPa": 71.2, "gap_slope_with_log_volume_eV": -1.82, "least_direct_gap_slope_with_log_volume_eV": -2.52, "hydrostatic_bulk_modulus_GPa": 25.5}, "structure": {"cell": {"a": 8.307, "b": 8.695, "c": 8.796, "alpha": 64.4, "beta": 86.28, "gamma": 79.35}, "sites": [["N", "2i", 0.1413, 0.4713, 0.4019], ["N", "2i", 0.3514, 0.9731, 0.0943], ["H", "2i", 0.0211, 0.2842, 0.389], ["H", "2i", 0.0772, 0.2471, 0.5962], ["H", "2i", 0.0928, 0.5633, 0.2815], ["H", "2i", 0.1099, 0.93, 0.1391], ["H", "2i", 0.163, 0.9202, 0.6303], ["H", "2i", 0.1924, 0.4671, 0.6334], ["H", "2i", 0.1947, 0.9851, 0.2864], ["H", "2i", 0.2273, 0.6556, 0.4566], ["H", "2i", 0.2658, 0.947, 0.8887], ["H", "2i", 0.2958, 0.2926, 0.3339], ["H", "2i", 0.3202, 0.1518, 0.8405], ["H", "2i", 0.3239, 0.8372, 0.5895], ["H", "2i", 0.3621, 0.3084, 0.5153], ["H", "2i", 0.3897, 0.8373, 0.1702], ["H", "2i", 0.444, 0.1928, 0.0715], ["H", "2i", 0.4737, 0.0132, 0.2722], ["Zn", "2i", 0.2562, 0.5726, 0.9252], ["C", "2i", 0.026, 0.3447, 0.4742], ["C", "2i", 0.143, 0.5642, 0.5107], ["C", "2i", 0.1832, 0.0161, 0.1525], ["C", "2i", 0.3091, 0.3809, 0.3885], ["C", "2i", 0.3554, 0.012, 0.9117], ["C", "2i", 0.4765, 0.0528, 0.1363], ["P", "2i", 0.0755, 0.2399, 0.0468], ["P", "2i", 0.4467, 0.5251, 0.256], ["O", "2i", 0.0276, 0.2807, 0.8689], ["O", "2i", 0.0719, 0.7643, 0.8363], ["O", "2i", 0.1909, 0.3527, 0.0584], ["O", "2i", 0.2503, 0.9485, 0.5489], ["O", "2i", 0.3723, 0.6184, 0.0782], ["O", "2i", 0.3952, 0.6033, 0.7323], ["O", "2i", 0.4645, 0.6584, 0.3182]], "relaxed_in": "r²SCAN+rVV10", "starting_structure": "a measured one from the Crystallography Open Database"}, "ground_state": {"method": "r²SCAN+rVV10", "program": "dft", "energy_above_hull_meV_per_atom": 131, "band_gap_eV": 5.57, "magnetic_order": "none"}, "notes_on_the_results": {"notes": ["With 2% less and more volume (steps of 0.02 in ln V), and the shape and atoms relaxed, the pressure changes by +0.56 and −0.46 GPa, which is a bulk modulus of 25.5 GPa. Each 1% of volume changes a by 0.09%, b by 0.53% and c by 0.40%, and the angles too.", "The r²SCAN+rVV10 gap changes by +36 meV when squeezed and by −36 meV when stretched, so dE/d ln V is −1.82 eV and dE/dP is 71.2 meV per GPa.", "The least direct gap changes by +50 meV when squeezed and by −50 meV when stretched, so its dE/d ln V is −2.52 eV and its dE/dP is 98.8 meV per GPa."]}, "run_times": {"this_property": ["r²SCAN+rVV10 relaxation in a fixed cell, 11 runs (68 atoms, 80 k-points): from 37 s (1 step) to 1.9 min (8 steps) on 16 vCPUs (AMD EPYC), summing to 14 min.", "r²SCAN+rVV10 single point with band energies, 3 runs (68 atoms, 3×3×3 k-mesh): from 25 s (bands at 66 k-points) to 26 s (bands at 63 k-points) on 16 vCPUs (AMD EPYC), summing to 77 s.", "Together these used 4.2 vCPU-hours."]}}